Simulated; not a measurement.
{"formula": "Rb2BaCdSb2", "space_group": "Pmc2_1", "property": "band gap", "method": {"name": "HSE06, without phonons or spin–orbit coupling, but for the values that name the coupling", "program": "dft", "known_error": "In our tests on 27 semiconductors to which it gave under 1 eV, HSE06 missed the measured gap by 0.2 eV on average."}, "notes": ["The change that spin–orbit coupling makes to the gap is from HSE06 made self-consistent with it.", "In our tests on 16 gaps under 4 eV, HSE06 with the coupling was 0.2 eV narrower than measured on average, and it can be 1 eV narrower in an ionic crystal."], "structure": {"cell": {"a": 5.118, "b": 10.149, "c": 8.528}, "sites": [["Rb", "2a", 0, 0.1588, 0], ["Rb", "2b", 0.5, 0.0755, 0.316], ["Ba", "2a", 0, 0.4544, 0.333], ["Cd", "2b", 0.5, 0.3279, 0.6801], ["Sb", "2a", 0, 0.1917, 0.5943], ["Sb", "2b", 0.5, 0.3926, 0.0448]], "relaxed_in": "r²SCAN+rVV10", "starting_structure": "a calculated one, made by putting other elements into a structure from the Materials Project or the Crystallography Open Database and relaxing it with the learned potential PET-OMat"}, "values": {"band_gap_eV": 0.73, "gap_type": "direct", "valence_top_at": "Γ", "conduction_bottom_at": "Γ", "least_direct_gap_eV": 0.73, "band_gap_with_spin_orbit_eV": 0.55, "least_direct_gap_with_spin_orbit_eV": 0.55}, "ground_state": {"method": "r²SCAN+rVV10", "program": "dft", "energy_above_hull_meV_per_atom": 0, "band_gap_eV": 0.52, "band_gap_with_spin_orbit_eV": 0.38, "magnetic_order": "none"}, "run_times": {"this_property": ["HSE06 single point (12 atoms, 32 k-points): 28 s on 32 vCPUs (Intel Xeon).", "HSE06 single point (12 atoms, 8 k-points): 12 s on 16 vCPUs (Intel Xeon).", "HSE06+SOC single point (12 atoms, 8 k-points): 76 s on 16 vCPUs (Intel Xeon).", "Together these used 38 vCPU-minutes."]}}